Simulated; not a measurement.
{"formula": "RbCl", "space_group": "Fm-3m", "property": "Seebeck coefficient against doping and temperature", "of": {"carriers": "holes"}, "method": {"name": "Boltzmann equation at a constant relaxation time, on r²SCAN's bands with spin–orbit coupling and without rVV10", "program": "The DFT code and BoltzTraP2 26.3.1", "known_error": "In our only tests with gaps over 1 eV in r²SCAN, on three oxides and TiCoSb, whose gaps reach 2.2 eV, it fell short of all 14 measured coefficients, typically by a third."}, "notes": ["BoltzTraP2 interpolated the bands from 57 k-points that symmetry leaves distinct, and misses further points near the edges by about 1 meV.", "Each mass is that of one parabolic band with as many holes and the same conductivity or Seebeck coefficient.", "While one sign of carrier conducts, the coefficient depends on how the relaxation time changes with energy, and not on its length. The second set of values has scattering in proportion to the density of states, which in doped crystals missed measurements by more, nearly always falling short, and sometimes had the wrong sign.", "Doping only moves the Fermi level in the static crystal's bands, which is crude at 10²¹ per cm³. Phonon drag and polarons are left out, and whether the crystal can be so doped or so heated isn't calculated.", "The remaining notes are on the crystal's structure and ground state.", "The gap of a halide in r²SCAN+rVV10 is typically 25 to 35% too narrow, by our tests."], "caution": "Some of these results are doubtful; see the notes after them.", "structure": {"cell": {"a": 6.547}, "sites": [["Rb", "4a", 0, 0, 0], ["Cl", "4b", 0.5, 0.5, 0.5]], "relaxed_in": "r²SCAN+rVV10", "starting_structure": "a measured one from the Crystallography Open Database"}, "values": {"net_doping_per_cm3": [1e+18, 1e+19, 1e+20, 1e+21], "seebeck_coefficient_microvolt_per_K": {"300 K": [749, 551, 357, 186], "600 K": [864, 665, 468, 275], "900 K": [907, 709, 511, 314]}, "seebeck_coefficient_with_scattering_by_density_of_states_microvolt_per_K": {"300 K": [653, 455, 260, 94], "600 K": [773, 575, 378, 190], "900 K": [845, 646, 449, 255]}, "conductivity_over_relaxation_time_1e18_per_ohm_m_s": {"300 K": [0.0074, 0.074, 0.73, 6.7], "600 K": [0.0055, 0.055, 0.54, 5.2], "900 K": [0.0041, 0.041, 0.41, 4.0]}, "fermi_level_below_the_valence_band_top_eV": {"300 K": [-0.16, -0.1, -0.03, 0.04], "600 K": [-0.39, -0.27, -0.15, -0.02], "900 K": [-0.65, -0.47, -0.29, -0.1]}, "conductivity_mass_in_electron_masses": {"300 K": [3.8, 3.8, 3.8, 4.2], "600 K": [5.2, 5.2, 5.2, 5.4], "900 K": [6.8, 6.8, 6.9, 7.0]}, "seebeck_mass_in_electron_masses": {"300 K": [7.3, 7.3, 7.4, 8.5], "600 K": [8.8, 8.8, 8.8, 8.9], "900 K": [8.2, 8.2, 8.2, 8.2]}, "highest_power_factor_over_relaxation_time_1e10_W_per_m_K2_s": {"300 K": 23, "600 K": 39, "900 K": 39}, "doping_at_that_power_factor_per_cm3": {"300 K": 1e+21, "600 K": 1e+21, "900 K": 1e+21}, "seebeck_coefficient_at_that_power_factor_microvolt_per_K": {"300 K": 186, "600 K": 275, "900 K": 314}, "gap_of_these_bands_eV": 5.61}, "ground_state": {"method": "r²SCAN+rVV10", "program": "dft", "energy_above_hull_meV_per_atom": 0, "magnetic_order": "none"}, "notes_on_the_results": {"notes": ["The bands have a gap of 5.61 eV, against a gap of 5.65 eV without spin–orbit coupling. Without spin–orbit coupling the ground state has a narrower gap, of 5.53 eV, but these bands' own was kept.", "Within 0.3 eV of their top, the valence bands have maxima at Γ (one valley, shared by 2 bands), at Γ (one valley, 0.13 eV lower) and at W (6 valleys, 0.29 eV lower). Valleys with a barrier of under 15 meV between them count as one.", "The highest power factor is sought among the dopings of 10¹⁷ to 10²¹ per cm³ that give the coefficient the carriers' own sign, and leave the Fermi level within 0.5 eV of the gap. At 300, 600 and 900 K it is still rising at one of those limits."]}, "run_times": {"this_property": ["r²SCAN single point, 2 runs (2 atoms): 3 s (5×5×5 k-mesh) and 4 s (8×8×8 k-mesh) on 4 vCPUs (AMD EPYC).", "r²SCAN single point with band energies, 2 runs (2 atoms, 5×5×5 k-mesh): 4 s (bands at 47 k-points) and 5 s (bands at 2 k-points) on 4 vCPUs (AMD EPYC).", "r²SCAN+SOC single point with band energies, 3 runs (2 atoms, 5×5×5 k-mesh): from 6 s (bands at 29 k-points) to 9 s (bands at 42 k-points) on 4 vCPUs (Intel Xeon), summing to 21 s.", "BoltzTraP2, band interpolation and Boltzmann transport (2 atoms, 4 bands, 57 irreducible k-points): 5 s on 4 vCPUs (AMD EPYC).", "BoltzTraP2, band interpolation and search for valleys (2 atoms, 4 bands, 57 irreducible k-points): 3 s on 4 vCPUs (AMD EPYC).", "Together these used 3.0 vCPU-minutes."]}}